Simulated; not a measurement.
{"material": "amorphous Ge₂₅Te₃₈Se₃₇", "family": "selector and phase-change alloys", "design": {"base": "Te", "second": "Ge", "second_percent": 25, "third": "Se", "third_percent": 37, "fourth": null, "fourth_percent": 0}, "nominal_atomic_percent": {"Ge": 25.0, "Se": 37.0, "Te": 38.0}, "method": "A learned potential (a NEP) cooled 6 melts of about 100 atoms (starting temperature 1200 K) at 0.7 K/ps, under 0.3 GPa, and another, PET-MAD, annealed them. r²SCAN+rVV10 then relaxed each glass's atoms and volume at 0 K. The melts were cooled under a load, which was chosen to bring six trial glasses near their measured densities. So fast a quench leaves more disorder than a real glass has, and the composition may really crystallise or unmix. VASP then calculated the cells in r²SCAN+rVV10 at one k-point, without spin. A cell counts as relaxed if no force is over 0.15 eV/Å. A learned potential proposes how the ions follow a strain or a field, and directions in which it slides are pinned. That can leave one cell's modulus a fifth too high. The moduli are Voigt's averages, an upper bound. Neighbours are counted within 0.4 Å of the sum of their covalent radii but not across four-membered rings, and their means are over the atoms. The mean bond length averages each kind of bond's median. The formation energy is from the elements' crystals and molecules, whose runs had their own cutoff and k-meshes, with no correction. The electrons' responses are plain r²SCAN's. The spectrum is of independent electrons on a finer mesh, with the empty bands raised by HSE06's shift. Tauc's line is fitted where α is 100,000 to 400,000 per cm. The index is at 1550 nm, from that spectrum alone. The index leaves out the defects' absorption, below the Tauc gap or under 0.25 eV in r²SCAN. A nearly gapless cell's index can be a fifth from the others'.", "check_against_measurements": {"summary": "Against measurements on chalcogenide films and glasses, this method's mean error, and its root-mean-square error in a change, were: density 3% low and 4% (32 cases, and 1 with no value); Young's modulus 14% low and 20% (32 cases); index 7% high and 11% (18 cases); dielectric constant κ 4% high and 24% (8 cases, and 2 with no value); Tauc gap 22% low and 29% (27 cases). Over amorphous materials of all sorts, they were 1% high and 2% for 50 bond lengths, and 1% high and 13% for 53 coordination numbers. Between like materials the Tauc gap did no better than predicting no change. There were too few cases to judge dielectric constant κ. No formation energy or thermal conductivity was compared.", "properties": {"density": {"bar": "met", "least_change_taken_as_resolved": "10%"}, "Young's modulus": {"bar": "missed, with an error in a change of 20%, against a bar of 13% and 44% for predicting no change", "least_change_taken_as_resolved": "22%"}, "refractive index": {"bar": "missed, with an error in a change of 11%, against a bar of 3.5% and 22% for predicting no change", "least_change_taken_as_resolved": "13%"}, "mean bond length": {"bar": "missed, with an error in a change of 2.7% among films, against a bar of 2% and 22% for predicting no change", "least_change_taken_as_resolved": "4%"}, "mean coordination number": {"bar": "missed, with an error in a change of 13% (15% among films), against a bar of 10% and 69% for predicting no change", "least_change_taken_as_resolved": "17%"}}, "failed": {"Tauc gap, between like materials": "an error in a change of 29%, against a bar of 9% and 24% for predicting no change"}}, "remarks": ["Tauc's line is fitted to the cells' mean r²SCAN spectrum of independent electrons, raised by that much, where α is 100,000 to 400,000 cm⁻¹."], "density_g_per_cm3": {"mean": 4.784, "standard_error": 0.017, "cells": 6}, "youngs_modulus_gpa": {"mean": 16.707, "standard_error": 0.676, "cells": 6}, "refractive_index": {"mean": 3.207, "standard_error": 0.041, "cells": 4}, "static_dielectric_constant": {"mean": 15.7, "standard_error": 1.336, "cells": 2}, "tauc_gap_ev": {"mean": 0.984, "standard_error": 0.026, "cells": 4}, "mean_coordination": {"mean": 2.543, "standard_error": 0.012, "cells": 6}, "mean_bond_length_angstrom": {"mean": 2.521, "standard_error": 0.002, "cells": 6}, "formation_energy_ev_per_atom": {"mean": -0.074, "standard_error": 0.001, "cells": 6}, "reuss_lower_bound_on_youngs_modulus_gpa": 14.822, "neighbours": {"Ge": {"Ge": {"number": 0.067, "median_distance_angstrom": 2.498}, "Se": {"number": 2.667, "median_distance_angstrom": 2.385}, "Te": {"number": 1.207, "median_distance_angstrom": 2.617}}, "Se": {"Ge": {"number": 1.802, "median_distance_angstrom": 2.385}, "Te": {"number": 0.198, "median_distance_angstrom": 2.56}}, "Te": {"Ge": {"number": 0.794, "median_distance_angstrom": 2.617}, "Se": {"number": 0.193, "median_distance_angstrom": 2.56}, "Te": {"number": 1.167, "median_distance_angstrom": 2.786}}}, "spectrum": {"note": "Near and below the gap it includes the defect states that so fast a quench leaves.", "photon_energy_ev": [0.5, 1.0, 1.5, 2.0, 2.5, 3.0, 3.5, 4.0], "epsilon_2": [0.002, 0.415, 3.388, 6.402, 8.752, 9.288, 8.281, 7.496]}, "notes_on_the_results": {"remarks": ["Cell 2 gave no response to a field. The electrons didn't reach self-consistency.", "Cell 3 gave no response to a field. The electrons didn't reach self-consistency.", "HSE06's highest filled and lowest empty levels at Γ, which may be a defect's, lie 0.87, 1.13, 0.93, 1.04 eV apart in the cells. It puts the six levels on each side of the gap 0.41 eV further apart, on average, than r²SCAN does.", "The cells' own indices are 3.307, 3.111, 3.189, 3.220, and those cells' mean density is 4.801 g/cm³."]}, "run_times": ["melt and quench on a learned NEP in LAMMPS, and an anneal on PET-MAD-S 1.6, 6 runs (100 atoms): 906 to 1,123 s each on 4 vCPUs (AMD EPYC).", "r²SCAN+rVV10 relaxation in VASP, 6 runs (100 atoms): 674 to 3,241 s each on 16 vCPUs (AMD EPYC, Intel Xeon).", "r²SCAN response to a field in VASP, 2 runs (100 atoms): 2,198 to 3,777 s each on 16 vCPUs (AMD EPYC, Intel Xeon).", "r²SCAN+rVV10 force constants in VASP, 2 runs (100 atoms): 802 to 877 s each on 16 vCPUs (AMD EPYC, Intel Xeon).", "r²SCAN+rVV10 elastic constants in VASP, 6 runs (100 atoms): 788 to 1,687 s each on 16 vCPUs (AMD EPYC, Intel Xeon).", "HSE06 levels in VASP, 4 runs (100 atoms): 249 to 270 s each on 16 vCPUs (AMD EPYC, Intel Xeon).", "r²SCAN optical spectrum in VASP, 4 runs (100 atoms): 708 to 762 s each on 16 vCPUs (AMD EPYC, Intel Xeon).", "r²SCAN response to a field in VASP, with no result, 2 runs: 8,082 to 12,238 s each on 16 vCPUs (AMD EPYC)."]}